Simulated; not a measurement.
{"formula": "FePd6Cu", "space_group": "P4/mmm", "property": "magnetic ground state among collinear orders", "method": {"name": "r²SCAN", "program": "dft", "known_error": "On metals of V to Ni other than oxides and halides in our tests, it told rightly whether a magnet has a net moment or is an antiferromagnet in 82 of 96, made strong magnets' net moments 14% too large on average, and gave moments to 13 of 22 that have no magnetic order. Its competing phases and elements may have used any of our builds. Put on one zero, their energies agreed within 0.13 meV per atom in nine of ten, but about one magnetic run in fifty ended in another state."}, "notes": ["The moments are spins alone, and a site's is that within a sphere whose radius is about 0.4 of its atom's shortest bond.", "A label such as Pd1 counts that element's sites, in the structure's order.", "Moments that are too large can reverse the polarisation's sign, as they do in iron.", "r²SCAN puts the magnetic metals Cr, Fe and Co too low in energy beside many of their compounds, so one that has been made can seem unstable, most of all where that element is among its competing phases.", "In our tests r²SCAN made most magnetic metals' net moments too large, a few by over half. A weak moment can be several times too large, and even a large one may not be real."], "caution": "Some of these results are doubtful; see the notes after them.", "values": {"magnetic_order": "ferromagnetic", "kind_of_order_is_decided_in_this_method": true, "net_moment_μB_per_formula_unit": 5.19, "magnetisation_T": 0.53, "site_moments_μB": {"Fe": 3.55, "Pd1": 0.34, "Pd2": 0.27, "Pd3": 0.32}, "spin_polarisation_at_fermi_level_percent": -45, "list_of_orders": [{"order": "parallel spins", "energy_meV_per_magnetic_atom": 0}, {"order": "spins opposed in none of the Fe–Fe pairs at 3.86 Å and half at 7.67 Å", "energy_meV_per_magnetic_atom": 17.1}, {"order": "spins opposed in none of the Fe–Fe pairs at 3.86 Å and all at 7.67 Å", "energy_meV_per_magnetic_atom": 25}, {"order": "spins opposed in half of the Fe–Fe pairs at 3.86 Å and all at 7.67 Å", "energy_meV_per_magnetic_atom": 116}, {"order": "spins opposed in all of the Fe–Fe pairs at 3.86 Å and none at 7.67 Å", "energy_meV_per_magnetic_atom": 182}]}, "structure": {"cell": {"a": 3.857, "c": 7.673}, "sites": [["Fe", "1a", 0, 0, 0], ["Pd", "1c", 0.5, 0.5, 0], ["Pd", "1d", 0.5, 0.5, 0.5], ["Pd", "4i", 0, 0.5, 0.2479], ["Cu", "1b", 0, 0, 0.5]], "relaxed_in": "r²SCAN", "starting_structure": "a calculated one from the Alexandria database"}, "ground_state": {"method": "r²SCAN", "program": "dft", "energy_above_hull_meV_per_atom": 25}, "notes_on_the_results": {"notes": ["By their coarse meshes of k-points, the list's energies can be several meV off.", "The polarisation is averaged over about 0.1 eV, and is negative since it favours the minority spin.", "This is the lowest state found from nine collinear starts. The list's distances and energies, per Fe, are from rougher runs with fewer k-points, on the structure relaxed from parallel spins. With the two compared states relaxed and with the full k-points, the best other state of short period (spins opposed in none of the pairs at 3.86 Å and all at 7.67 Å) lies 30 meV per Fe higher. An order that turns over less often, as with two layers up and two down, or unevenly, as with one spin in four, lies closer to parallel spins, at +22 meV per Fe with the full k-points, but isn't counted as the best other state. The list leaves out further states, from +122 up."]}}